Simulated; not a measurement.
{"formula": "LiCa2FeN2", "space_group": "P4_2/mnm", "property": "relaxed structure and formation energy", "method": {"name": "r²SCAN", "program": "dft", "known_error": "On compounds other than oxides and halides in our tests, it missed measured formation enthalpies by 0.06 eV per atom and volumes by 1.6% on average. Its competing phases and elements may have used any of our builds. Put on one zero, their energies agreed within 0.13 meV per atom in nine of ten, but about one magnetic run in fifty ended in another state."}, "notes": ["A learned potential took the relaxation's first steps, and DFT finished it. No distortion of lower symmetry was looked for, except any that an order of spins or orbitals brings, so the crystal may be unstable against one.", "The hull is built from a list of measured and predicted phases of these elements, in the same method. Most of those were relaxed by a learned potential and then loosely by DFT, which in a few left the potential's cell as it was.", "In our tests the cohesive energies of 22 transition metals missed by 0.4 eV per atom on average, and a compound carries its elements' errors in proportion.", "Our list of phases has no other structure of this formula, so none was compared.", "The relaxed crystal is itself among the listed phases, one from the Materials Project.", "Its gap is called direct or indirect in the zone of the magnetic cell, which is twice as large as the crystal's primitive cell and folds its bands.", "r²SCAN can choose the wrong magnetic order, or give one to a crystal that really has none.", "r²SCAN puts the magnetic metals Cr, Fe and Co too low in energy beside many of their compounds, so this crystal's energy above the hull may be too high."], "caution": "Some of these results are doubtful; see the notes after them.", "values": {"formation_energy_eV_per_atom": -0.761, "energy_above_hull_meV_per_atom": 1, "cohesive_energy_eV_per_atom": 4.09, "band_gap_eV": 1.06, "gap_is_direct": false, "least_direct_gap_eV": 1.15, "density_g_per_cm3": 3.01, "volume_Å3_per_atom": 15.7, "magnetic_order": "antiferromagnetic", "kind_of_order_is_decided_in_this_method": true, "net_moment_μB_per_formula_unit": 0.0, "dimensions_of_bonding": 3, "is_polar": false, "nearest_neighbours_Å": {"Fe–N": 1.82, "Li–N": 1.94, "Ca–N": 2.51}, "neighbours": {"Li": "2 N at 1.94 Å (180° apart)", "Ca": "4 N at 2.51 Å [CaN₄ tetrahedron, angles 97 to 116°]", "Fe": "2 N at 1.82 Å (180° apart)", "N": "1 Fe at 1.82 Å, 1 Li at 1.94 Å and 4 Ca at 2.51 Å [NFeLiCa₄ octahedron, angles 83 to 97°]"}, "shortest_distances_of_other_pairs_Å": {"Li–Ca": 3.14, "Ca–Fe": 3.14, "Li–Fe": 3.34, "Ca–Ca": 3.34}, "lowest_mixture_of_other_formulas": [{"formula": "LiCaN", "space_group": "Pnma", "share_of_atoms": 0.5, "formation_energy_eV_per_atom": -0.776, "structure_is_from": "the Materials Project"}, {"formula": "Ca2FeN2", "space_group": "C2/m", "share_of_atoms": 0.417, "formation_energy_eV_per_atom": -0.897, "structure_is_from": "the Materials Project"}, {"formula": "Fe", "share_of_atoms": 0.083}], "energy_above_that_mixture_meV_per_atom": 1}, "structure": {"cell": {"a": 5.314, "c": 6.671}, "sites": [["Li", "2a", 0, 0, 0], ["Ca", "4d", 0, 0.5, 0.25], ["Fe", "2b", 0, 0, 0.5], ["N", "4f", 0.258, 0.258, 0]], "relaxed_in": "r²SCAN", "before_relaxation": {"source": "a calculated one from the Materials Project", "space_group": "P4_2/mnm", "cell": {"a": 5.346, "c": 6.701}, "sites": [["Li", "2a", 0, 0, 0], ["Ca", "4d", 0, 0.5, 0.25], ["Fe", "2b", 0, 0, 0.5], ["N", "4f", 0.2585, 0.2585, 0]]}}, "notes_on_the_results": {"notes": ["Through its 4 N, Ca shares edges with 2 Ca, and corners with 8 Ca (Ca–N–Ca 97 to 177°). That count leaves out Li and Fe.", "The formation energy is relative to bcc Li, fcc Ca, ferromagnetic bcc Fe and N₂ molecules.", "Without a U, the gap in r²SCAN of a compound with moments on an open d shell can be several times too narrow."]}, "run_times": {"relaxation_and_ground_state": ["r²SCAN single point, 14 runs: from 5 s (12 atoms, 36 k-points, spin-polarised, light settings) to 32 s (12 atoms, 200 k-points, spin-polarised) on 4 vCPUs, summing to 2.8 min.", "r²SCAN single point (24 atoms, 100 k-points, spin-polarised): 24 s on 16 vCPUs (Intel Xeon).", "r²SCAN relaxation, 3 runs (12 atoms): from 11 s (54 k-points, 5 steps) to 13 s (54 k-points, spin-polarised, 5 steps) on 4 vCPUs, summing to 35 s.", "r²SCAN single point with band energies, 2 runs (24 atoms, 100 k-points, spin-polarised): 14 s (bands at 7 k-points) and 24 s (bands at 25 k-points) on 16 vCPUs (AMD EPYC).", "r²SCAN single point with band energies (24 atoms, 100 k-points, bands at 7 k-points, spin-polarised): 44 s on 4 vCPUs (Intel Xeon 6975P-C).", "Together these used 33 vCPU-minutes."]}}